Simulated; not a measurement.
{"formula": "C14H11NO2", "space_group": "P-1", "property": "effective masses", "method": {"name": "r²SCAN+rVV10 without spin–orbit coupling or phonons, as the bare bands' conductivity masses, averaged over each edge's carriers at 300 K", "program": "The DFT code and BoltzTraP2 26.3.1"}, "notes": ["A carrier's mass is the harmonic mean over directions.", "The distance to the next band is the least at one k-point, among the states within 0.1 eV of the edge.", "A density-of-states mass gives the effective density of states at 300 K, and can lie under the conductivity mass where a band isn't parabolic.", "Values are capped at 50 mₑ. A heavier mass is only rough, and the interpolation's noise can make it far too light.", "Coordinates of k are in the reciprocal axes of the conventional cell.", "The remaining notes are on the crystal's structure and ground state.", "In a crystal of molecules, the gap in r²SCAN+rVV10 was typically 35 to 45% narrower than by G₀W₀ in our tests."], "structure": {"cell": {"a": 7.689, "b": 7.686, "c": 9.017, "alpha": 90.54, "beta": 101.63, "gamma": 96.14}, "sites": [["C", "2i", 0.0311, 0.3896, 0.3229], ["C", "2i", 0.022, 0.2047, 0.5375], ["C", "2i", 0.0661, 0.7224, 0.5945], ["C", "2i", 0.1446, 0.2399, 0.97], ["C", "2i", 0.215, 0.4246, 0.3696], ["C", "2i", 0.2056, 0.2384, 0.5831], ["C", "2i", 0.2189, 0.071, 0.0122], ["C", "2i", 0.259, 0.7698, 0.6476], ["C", "2i", 0.268, 0.027, 0.1643], ["C", "2i", 0.302, 0.3473, 0.4984], ["C", "2i", 0.3196, 0.8205, 0.9369], ["C", "2i", 0.3448, 0.7142, 0.8067], ["C", "2i", 0.3465, 0.8748, 0.201], ["C", "2i", 0.375, 0.7684, 0.0848], ["H", "2i", 0.0372, 0.55, 0.7774], ["H", "2i", 0.0556, 0.8814, 0.3996], ["H", "2i", 0.0663, 0.2306, 0.8548], ["H", "2i", 0.0619, 0.2757, 0.048], ["H", "2i", 0.2546, 0.3448, 0.9763], ["H", "2i", 0.2909, 0.5086, 0.3039], ["H", "2i", 0.2466, 0.1136, 0.2529], ["H", "2i", 0.2733, 0.1772, 0.6829], ["H", "2i", 0.3854, 0.8433, 0.3192], ["H", "2i", 0.446, 0.3698, 0.5319], ["H", "2i", 0.4386, 0.6492, 0.1053], ["O", "2i", 0.357, 0.8471, 0.5732], ["O", "2i", 0.4325, 0.5903, 0.8187], ["N", "2i", 0.2418, 0.9667, 0.9]], "relaxed_in": "r²SCAN+rVV10", "starting_structure": "a measured one from the Crystallography Open Database"}, "values": {"electron_mass_mₑ": 9.0, "electron_masses_by_direction_mₑ": {"at 14° from [1−10]": 5.1, "at 14° from [110]": 7.7, "normal to the ab plane": "over 50"}, "electron_density_of_states_mass_mₑ": 7.9, "effective_density_of_conduction_states_at_300_K_per_cm3": 5.6e+20, "conduction_bottom_at": "zone-boundary point k = (0.5, −0.5, 0)", "distance_to_the_next_conduction_band_eV": 0.21, "hole_mass_mₑ": 7.3, "hole_masses_by_direction_mₑ": {"at 7° from the normal to the ab plane": 3.1, "at 5° from [1−10]": 17, "at 8° from [110]": 39}, "hole_density_of_states_mass_mₑ": 9.1, "effective_density_of_valence_states_at_300_K_per_cm3": 6.9e+20, "valence_top_at": "zone-boundary point k = (0.5, 0, −0.5)", "distance_to_the_next_valence_band_eV": 0.01}, "ground_state": {"method": "r²SCAN+rVV10", "program": "dft", "energy_above_hull_meV_per_atom": 227, "magnetic_order": "none"}, "notes_on_the_results": {"notes": ["Electrons, whose edge lies at the zone-boundary point k = (0.5, −0.5, 0): 5.14 mₑ at 14° from [1−10], 7.65 at 14° from [110] and 110 normal to the ab plane, with a harmonic mean of 8.98. Their density-of-states mass, with all bands and valleys, is 7.91 mₑ. At the edge's own wavevector, the next band lies 0.46 eV higher. Among the states within 0.1 eV of the edge, that vertical distance falls to about 0.21 eV.", "The remaining notes are on the crystal's structure and ground state.", "Its volume ends 9% smaller than in the measured structure from which it began. The calculation leaves out thermal and zero-point expansion."], "on_the_method": {"known_error": "We have no test on crystals of molecules or on bands as narrow as its electrons' and holes', whose masses depend strongly on the functional, and whose real carriers often hop as small polarons."}}, "run_times": {"this_property": ["r²SCAN+rVV10 single point with band energies, 5 runs (56 atoms, 18 k-points): from 20 s (bands at 61 k-points) to 85 s (bands at 320 k-points) on 16 vCPUs (Intel Xeon), summing to 4.2 min.", "BoltzTraP2, band interpolation and Boltzmann transport (56 atoms, 5 bands, 444 irreducible k-points): 6 s on 4 vCPUs (AMD EPYC).", "Together these used 68 vCPU-minutes."]}}